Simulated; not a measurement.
{"formula": "LiHgSeI", "space_group": "Pmma", "property": "relaxed structure and formation energy", "method": {"name": "r²SCAN+rVV10", "program": "dft", "known_error": "On layered crystals in our tests, it missed measured formation enthalpies by 0.08 eV per atom and volumes by 1.9% on average. Its competing phases and elements may have used any of our builds. Put on one zero, their energies agreed within 0.13 meV per atom in nine of ten, but about one magnetic run in fifty ended in another state."}, "notes": ["A learned potential took the relaxation's first steps, and DFT finished it. No distortion of lower symmetry was looked for, except any that an order of spins or orbitals brings, so the crystal may be unstable against one.", "The values with spin–orbit coupling rest on a further run, with no atom moved. All the others leave it out.", "The hull is built from a list of measured and predicted phases of these elements, in the same method. Most of those were relaxed by a learned potential and then loosely by DFT, which in a few left the potential's cell as it was.", "A label such as Hg1 counts that element's sites, in the structure's order.", "Our list of phases has no other structure of this formula, so none was compared.", "The gap in r²SCAN+rVV10 is typically 20 to 30% too narrow, by our tests.", "With spin–orbit coupling a gap in r²SCAN+rVV10 is usually too narrow, so it needn't be nearer the real one than the gap without."], "structure": {"cell": {"a": 10.368, "b": 4.788, "c": 9.691}, "sites": [["Li", "4i", 0.0828, 0, 0.2749], ["Hg", "2b", 0, 0.5, 0], ["Hg", "2f", 0.25, 0.5, 0.7224], ["Se", "4j", 0.0102, 0.5, 0.7434], ["I", "2e", 0.25, 0, 0.038], ["I", "2e", 0.25, 0, 0.4918]], "relaxed_in": "r²SCAN+rVV10", "before_relaxation": {"source": "a calculated one, made by putting other elements into a structure from the Materials Project or the Crystallography Open Database and relaxing it with the learned potential PET-OMat", "space_group": "Pmma", "cell": {"a": 10.682, "b": 4.84, "c": 9.931}, "sites": [["Li", "4i", 0.0844, 0, 0.2762], ["Hg", "2b", 0, 0.5, 0], ["Hg", "2f", 0.25, 0.5, 0.7217], ["Se", "4j", 0.0138, 0.5, 0.7464], ["I", "2e", 0.25, 0, 0.0527], ["I", "2e", 0.25, 0, 0.4897]]}}, "values": {"formation_energy_eV_per_atom": -0.79, "energy_above_hull_meV_per_atom": 20, "cohesive_energy_eV_per_atom": 2.42, "band_gap_eV": 2.53, "gap_is_direct": false, "least_direct_gap_eV": 2.55, "density_g_per_cm3": 5.71, "volume_Å3_per_atom": 30.07, "magnetic_order": "none", "formation_energy_with_spin_orbit_eV_per_atom": -0.786, "band_gap_with_spin_orbit_eV": 2.37, "least_direct_gap_with_spin_orbit_eV": 2.37, "dimensions_of_bonding": 2, "is_polar": false, "nearest_neighbours_Å": {"Hg–Se": 2.49, "Li–Se": 2.59, "Li–I": 2.72}, "neighbours": {"Li": "2 Se at 2.59 Å and 2 I at 2.72 and 2.88 Å [LiSe₂I₂, with angles of 100, 103, 107 and 135°]", "Hg1": "2 Se at 2.49 Å (180° apart) and 4 I at 3.55 Å", "Hg2": "2 Se at 2.49 Å (171° apart) and 2 I at 3.28 Å [HgSe₂I₂, with angles of 93, 94 and 171°; 2 more I at 3.88 Å]", "Se": "2 Hg at 2.49 Å and 2 Li at 2.59 Å", "I1": "2 Li at 2.88 Å (74° apart) and 4 Hg at 3.55 Å", "I2": "2 Li at 2.72 Å (79° apart) and 2 Hg at 3.28 Å"}, "shortest_distances_of_other_pairs_Å": {"Li–Li": 3.47, "Li–Hg": 3.68, "Hg–Hg": 3.74}, "lowest_mixture_of_other_formulas": [{"formula": "HgSe", "space_group": "P3_221", "share_of_atoms": 0.5, "formation_energy_eV_per_atom": -0.254, "structure_is_from": "the Materials Project"}, {"formula": "LiI", "space_group": "Fm-3m", "share_of_atoms": 0.5, "formation_energy_eV_per_atom": -1.365, "structure_is_from": "the Materials Project"}], "energy_above_that_mixture_meV_per_atom": 20}, "notes_on_the_results": {"notes": ["Through its 2 Se and 2 I, Li shares edges with 1 Li and 2 Hg, and corners with 2 Li (Li–Se–Li 135°) and 6 Hg. Through its 2 Se and 4 I, Hg1 shares edges with 4 Li and 4 Hg, and corners with 4 Li and 6 Hg (Hg–Se/I–Hg 97 to 168°). Through its 2 Se and 2 I, Hg2 shares corners with 8 Li and 4 Hg (Hg–Se/I–Hg 94 to 97°).", "The strongest bonds, judged by their lengths, form layers, and the shortest contact between those is Hg–I at 3.28 Å.", "The formation energy is relative to bcc Li, solid Hg, trigonal Se and solid I₂.", "The HgSe in the mixture lies 24 meV per atom below its usual form, which is in space group F-43m (COD 9000047).", "No moments survive from a start with parallel spins.", "The band gap is indirect, from the zone-boundary point k = (0, 0, 0.5) to Γ. The least direct gap lies at Γ. Here k is in the reciprocal axes of the conventional cell."]}, "run_times": {"relaxation_and_ground_state": ["The learned potential PET-MAD, first guess at the structure, which DFT may not use (16 atoms): 5 s on 4 vCPUs (AMD EPYC).", "r²SCAN+rVV10 single point, 2 runs (16 atoms): 14 s (12 k-points) and 40 s (24 k-points, spin-polarised) on 4 vCPUs (Intel Xeon).", "r²SCAN+rVV10 relaxation, 2 runs (16 atoms): 16 s (84 k-points, 2 steps) and 22 s (24 k-points, 8 steps) on 16 vCPUs (Intel Xeon).", "r²SCAN+rVV10 single point with band energies, 2 runs (16 atoms, 24 k-points): 7 s (bands at 15 k-points) and 28 s (bands at 58 k-points) on 16 vCPUs (Intel Xeon).", "r²SCAN+rVV10+SOC single point with band energies, 2 runs (16 atoms, 12 k-points): 21 s (bands at 12 k-points) and 30 s (with a search for the band edges over many further k-points) on 16 vCPUs (Intel Xeon).", "Together these used 37 vCPU-minutes."]}}